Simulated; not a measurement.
{"formula": "TaPdP2", "space_group": "Pnma", "property": "relaxed structure and formation energy", "method": {"name": "r²SCAN", "program": "dft", "known_error": "On compounds other than oxides and halides in our tests, it missed measured formation enthalpies by 0.06 eV per atom and volumes by 1.6% on average. Its competing phases and elements may have used any of our builds. Put on one zero, their energies agreed within 0.13 meV per atom in nine of ten, but about one magnetic run in fifty ended in another state."}, "notes": ["A learned potential took the relaxation's first steps, and DFT finished it. No distortion of lower symmetry was looked for, except any that an order of spins or orbitals brings, so the crystal may be unstable against one.", "The values with spin–orbit coupling rest on a further run, with no atom moved. All the others leave it out.", "The hull is built from a list of measured and predicted phases of these elements, in the same method. Most of those were relaxed by a learned potential and then loosely by DFT, which in a few left the potential's cell as it was.", "In our tests the cohesive energies of 22 transition metals missed by 0.4 eV per atom on average, and a compound carries its elements' errors in proportion.", "The states at the Fermi level are averaged over about 0.1 eV.", "A label such as P1 counts that element's sites, in the structure's order.", "The formation energy is relative to bcc Ta, fcc Pd (ferromagnetic in r²SCAN, unlike the real metal; the moments lower that metal by about 10 meV per Pd atom) and black P (measured enthalpies usually start from red P or else from white P, which lies higher).", "Our list of phases has no other structure of this formula, so none was compared."], "values": {"formation_energy_eV_per_atom": -0.714, "energy_above_hull_meV_per_atom": 51, "cohesive_energy_eV_per_atom": 5.42, "band_gap_eV": 0.0, "states_at_fermi_level_per_eV_per_atom": 0.26, "unenhanced_sommerfeld_coefficient_mJ_per_K2_per_mol_of_atoms": 0.62, "density_g_per_cm3": 9.69, "volume_Å3_per_atom": 14.96, "magnetic_order": "none", "formation_energy_with_spin_orbit_eV_per_atom": -0.708, "band_gap_with_spin_orbit_eV": 0.0, "states_at_fermi_level_with_spin_orbit_per_eV_per_atom": 0.26, "dimensions_of_bonding": 3, "is_polar": false, "nearest_neighbours_Å": {"Pd–P": 2.42, "Ta–P": 2.54}, "neighbours": {"Ta": "7 P (4 at 2.54, 2 at 2.61 and 1 at 2.67 Å), 3 Pd (1 at 2.93, 1 at 3.01 and 1 at 3.07 Å) and 4 Ta (2 at 3.37 and 2 at 3.49 Å)", "Pd": "5 P (2 at 2.42, 2 at 2.49 and 1 at 2.65 Å), 2 Pd at 2.86 Å and 3 Ta (1 at 2.93, 1 at 3.01 and 1 at 3.07 Å)", "P1": "2 Pd at 2.42 Å and 4 Ta at 2.54 Å", "P2": "3 Pd (2 at 2.49 and 1 at 2.65 Å), 3 Ta (2 at 2.61 and 1 at 2.67 Å) and 2 P at 2.65 Å"}, "lowest_mixture_of_other_formulas": [{"formula": "TaP", "space_group": "I4_1md", "share_of_atoms": 0.5, "formation_energy_eV_per_atom": -1.028, "structure_is_from": "the Materials Project"}, {"formula": "PdP2", "space_group": "C2/c", "share_of_atoms": 0.3, "formation_energy_eV_per_atom": -0.497, "structure_is_from": "the Materials Project"}, {"formula": "Pd3P", "space_group": "Pnma", "share_of_atoms": 0.2, "formation_energy_eV_per_atom": -0.509, "structure_is_from": "the Materials Project"}], "energy_above_that_mixture_meV_per_atom": 51}, "structure": {"cell": {"a": 5.674, "b": 3.371, "c": 12.512}, "sites": [["Ta", "4c", 0.0255, 0.25, 0.169], ["Pd", "4c", 0.0391, 0.25, 0.4093], ["P", "4c", 0.1477, 0.25, 0.7009], ["P", "4c", 0.1629, 0.25, 0.9649]], "relaxed_in": "r²SCAN", "before_relaxation": {"source": "a guess, made by putting other elements into another crystal's structure, and relaxing or resizing it with learned potentials", "space_group": "Pnma", "cell": {"a": 5.629, "b": 3.392, "c": 12.466}, "sites": [["Ta", "4c", 0.0165, 0.25, 0.1703], ["Pd", "4c", 0.0333, 0.25, 0.4083], ["P", "4c", 0.156, 0.25, 0.7009], ["P", "4c", 0.166, 0.25, 0.9662]]}}, "notes_on_the_results": {"notes": ["Through its 7 P, Ta shares faces with 2 Ta and 1 Pd, edges with 4 Ta and 2 Pd, and corners with 4 Ta and 10 Pd. Through its 5 P, Pd shares a face with 1 Ta, edges with 2 Ta and 4 Pd, and corners with 10 Ta.", "The relaxed crystal is itself among the listed phases, one built by analogy with a form of TaNiP₂.", "No lower state came from starting with parallel spins.", "Its electrons could fill whole bands, but these overlap the next by at least 0.80 eV."]}, "run_times": {"relaxation_and_ground_state": ["The learned potential PET-MAD, first guess at the structure, which DFT may not use (16 atoms): 10 s on 4 vCPUs (Intel Xeon).", "r²SCAN single point, 2 runs (16 atoms): 12 s (40 k-points, spin-polarised) and 13 s (140 k-points, light settings) on 4 vCPUs (AMD EPYC).", "r²SCAN single point, 3 runs (16 atoms): from 8 s (140 k-points, spin-polarised, light settings) to 13 s (378 k-points) on 16 vCPUs, summing to 31 s.", "r²SCAN relaxation (16 atoms, 160 k-points, 7 steps): 15 s on 16 vCPUs (AMD EPYC).", "r²SCAN single point with band energies, 4 runs (16 atoms, 216 k-points): from 10 s (bands at 43 k-points) to 30 s (bands at 536 k-points) on 16 vCPUs (AMD EPYC), summing to 77 s.", "r²SCAN single point with density of states (16 atoms, 135 k-points, 1,080-point k-mesh for the density of states): 12 s on 16 vCPUs (AMD EPYC).", "r²SCAN+SOC single point with density of states (16 atoms, 135 k-points, 1,080-point k-mesh for the density of states): 53 s on 16 vCPUs (AMD EPYC).", "Together these used 52 vCPU-minutes."]}}